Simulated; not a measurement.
{"formula": "C22H24N2O6", "space_group": "P-1", "property": "spin–orbit splittings at the band edges", "method": {"name": "r²SCAN with spin–orbit coupling", "program": "dft", "known_error": "In our tests on 11 semiconductors with no atom heavier than tellurium, r²SCAN's split-off energies were typically 5% under the measured ones (in Carrier and Wei, arXiv:cond-mat/0403409), while its gaps are usually too narrow, and its spin splittings have had only one test against measurement (Sakano et al., arXiv:1205.3005)."}, "notes": ["The bands, and so the gap, were made self-consistent with spin–orbit coupling, with no atom moved.", "The crystal has an inversion, which with time reversal keeps every level twofold, so no band's spins are split.", "Coordinates of k are in the reciprocal axes of the conventional cell."], "caution": "The crystal's structure or ground state is in some doubt; see the notes after the results.", "structure": {"cell": {"a": 4.972, "b": 5.245, "c": 17.229, "alpha": 93.62, "beta": 89.08, "gamma": 102.09}, "sites": [["C", "2i", 0.0255, 0.3153, 0.2693], ["C", "2i", 0.0837, 0.8329, 0.9436], ["C", "2i", 0.0952, 1.0062, 0.0725], ["C", "2i", 0.1051, 0.9156, 0.683], ["C", "2i", 0.1133, 0.8282, 0.597], ["C", "2i", 0.1268, 0.6836, 0.87], ["C", "2i", 0.1695, 0.0479, 0.1548], ["C", "2i", 0.1718, 0.3021, 0.4334], ["C", "2i", 0.1865, 0.8333, 0.0186], ["C", "2i", 0.2971, 0.5325, 0.3854], ["C", "2i", 0.3114, 0.4459, 0.2994], ["H", "2i", 0.0183, 0.9345, 0.3088], ["H", "2i", 0.1056, 0.5404, 0.7277], ["H", "2i", 0.1605, 0.3661, 0.4947], ["H", "2i", 0.2032, 0.9943, 0.563], ["H", "2i", 0.1714, 0.6815, 0.3928], ["H", "2i", 0.249, 0.6886, 0.5892], ["H", "2i", 0.3112, 0.0012, 0.7052], ["H", "2i", 0.3047, 0.1591, 0.4298], ["H", "2i", 0.3976, 0.6096, 0.2645], ["H", "2i", 0.4123, 0.7132, 0.0905], ["H", "2i", 0.4442, 0.3044, 0.2922], ["H", "2i", 0.5027, 0.6261, 0.4065], ["O", "2i", 0.2649, 0.52, 0.8576], ["O", "2i", 0.3258, 0.9395, 0.1883], ["O", "2i", 0.3568, 0.6803, 0.036], ["N", "2i", 0.0307, 0.2325, 0.1868]], "relaxed_in": "r²SCAN+rVV10", "starting_structure": "a measured one from the Crystallography Open Database"}, "values": {"r²SCAN_gap_without_the_coupling_eV": 1.54, "r²SCAN_gap_with_the_coupling_eV": 1.54, "valence_top_at": "Γ", "conduction_bottom_at": "zone-boundary point k = (0.5, −0.5, 0.5)", "valence_spin_splitting_meV": 0, "valence_spin_splitting_coefficient_α_eV_Å": 0, "conduction_spin_splitting_meV": 0, "conduction_spin_splitting_coefficient_α_eV_Å": 0}, "ground_state": {"method": "r²SCAN+rVV10", "program": "dft", "energy_above_hull_meV_per_atom": 147, "magnetic_order": "none"}, "notes_on_the_results": {"notes": ["Without the coupling, neither edge is a threefold level that lies clear of the other bands, so no split-off energy is given.", "The remaining notes are on the crystal's structure and ground state.", "Its volume ends 5% smaller than in the measured structure from which it began. The calculation leaves out thermal and zero-point expansion.", "In our tests on crystals of molecules, so narrow a gap in r²SCAN+rVV10 was typically 25 to 40% narrower than HSE06's, which may itself be too narrow."]}, "run_times": {"this_property": ["r²SCAN single point, 2 runs (54 atoms): 5 s (24 k-points) and 15 s (98 k-points) on 16 vCPUs (AMD EPYC).", "r²SCAN single point with band energies, 2 runs (54 atoms, 24 k-points): 10 s (bands at 29 k-points) and 20 s (bands at 91 k-points) on 16 vCPUs (Intel Xeon).", "r²SCAN+SOC single point with band energies (54 atoms, 24 k-points, with a search for the band edges over many further k-points): 32 s on 16 vCPUs (AMD EPYC).", "Together these used 22 vCPU-minutes."]}}